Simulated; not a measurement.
{"formula": "W3MoSe2S6", "space_group": "P-6m2", "property": "electronic permittivity and Born charges", "method": {"name": "HSE06 perturbation theory, with the ions held, on the structure from r²SCAN+rVV10", "program": "dft", "known_error": "In our tests of HSE06 on 19 crystals without moments, the electronic permittivity was typically 2% from the measured one, and at worst 35% too low."}, "notes": ["The indices and the reflectance, at normal incidence, hold well below the gap and above the vibrations, and the polarisability is by Clausius and Mossotti's relation. A single permittivity is a mean over directions, and the single index and the reflectance follow from the mean electronic permittivity. The principal indices are listed lowest first, and the birefringence is their spread.", "Tensors have x along a and y in the plane of a and b, and a Born tensor is that of the atom at its site's listed position, with a row for each direction of the field. An element's sites are numbered in the structure's order.", "The structure's stability wasn't tested in HSE06.", "The values leave out spin–orbit coupling.", "The remaining notes are on the crystal's structure and ground state.", "With spin–orbit coupling a gap in r²SCAN+rVV10 is usually too narrow, so it needn't be nearer the real one than the gap without."], "caution": "Some of these results are doubtful; see the notes after them.", "structure": {"cell": {"a": 3.202, "c": 25.292}, "sites": [["W", "1a", 0, 0, 0], ["W", "2h", "1/3", "2/3", 0.2546], ["Mo", "1b", 0, 0, 0.5], ["Se", "2h", "1/3", "2/3", 0.0673], ["S", "2g", 0, 0, 0.1932], ["S", "2g", 0, 0, 0.3159], ["S", "2h", "1/3", "2/3", 0.4389]], "relaxed_in": "r²SCAN+rVV10", "starting_structure": "a calculated one from the Alexandria database"}, "values": {"electronic_permittivity": 10.9, "refractive_index": 3.3, "principal_refractive_indices": [2.341, 3.685, 3.685], "birefringence": 1.343, "reflectance_below_the_gap": 0.286, "electronic_polarisability_Å3_per_formula_unit": 41.1, "electronic_permittivity_tensor": [[13.6, 0, 0], [0, 13.6, 0], [0, 0, 5.48]], "born_charges_e": [{"site": "W1", "mean": -1.02, "tensor": [[-1.29, 0, 0], [0, -1.29, 0], [0, 0, -0.46]]}, {"site": "W2", "mean": -0.45, "tensor": [[-0.49, 0, 0], [0, -0.49, 0], [0, 0, -0.36]]}, {"site": "Mo", "mean": -0.81, "tensor": [[-0.97, 0, 0], [0, -0.97, 0], [0, 0, -0.48]]}, {"site": "Se", "mean": 0.5, "tensor": [[0.64, 0, 0], [0, 0.64, 0], [0, 0, 0.21]]}, {"site": "S1", "mean": 0.23, "tensor": [[0.25, 0, 0], [0, 0.25, 0], [0, 0, 0.2]]}, {"site": "S2", "mean": 0.22, "tensor": [[0.25, 0, 0], [0, 0.25, 0], [0, 0, 0.16]]}, {"site": "S3", "mean": 0.41, "tensor": [[0.49, 0, 0], [0, 0.49, 0], [0, 0, 0.25]]}]}, "ground_state": {"method": "r²SCAN+rVV10", "program": "dft", "energy_above_hull_meV_per_atom": 26, "magnetic_order": "none"}, "notes_on_the_results": {"notes": ["Those differ slightly, which adds to the error of any difference between the runs, and can by itself fail a check.", "The field's k-mesh was a little too coarse. So HSE06's response is corrected by two thirds of the change that r²SCAN shows from that mesh to a converged one, since HSE06's electronic permittivity changed by about that share in our tests. Uncorrected, the mean electronic permittivity is 10.78.", "Where the gap without exact exchange is narrow or closed, as it is here, HSE06's electronic permittivity can be far off.", "The remaining notes are on the crystal's structure and ground state.", "The crystal's relaxation began in space group P3m1 with 12 atoms in the primitive cell, and ended within 0.03 Å of the higher symmetry of space group P-6m2.", "At its size, the gap in r²SCAN+rVV10 is typically 20 to 40% too narrow, by our tests, and can be under half the real one."]}, "run_times": {"this_property": ["HSE06 single point (12 atoms, 49 k-points): 25 s on 16 vCPUs (Intel Xeon).", "HSE06 DFPT permittivity and Born charges with their ground state (12 atoms, 49 k-points): 4.5 min on 32 vCPUs (AMD EPYC).", "r²SCAN DFPT permittivity and Born charges with their ground state (12 atoms, 49 k-points): 4.2 min on 4 vCPUs (Intel Xeon).", "r²SCAN DFPT permittivity and Born charges with their ground state (12 atoms, 288 k-points, further k-points of its own for the field's response): 37 s on 16 vCPUs (AMD EPYC).", "Together these used 3.0 vCPU-hours."]}}